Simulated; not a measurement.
{"formula": "Rb2U2Se5", "space_group": "Cmce", "property": "magnetic ground state among collinear orders", "method": {"name": "r²SCAN+rVV10", "program": "dft", "known_error": "On compounds of Ce, Yb and the actinides in our tests, it told rightly whether a magnet has a net moment or is an antiferromagnet in 29 of 41, and gave moments to 30 of 43 that have no magnetic order. Its competing phases and elements may have used any of our builds. Put on one zero, their energies agreed within 0.13 meV per atom in nine of ten, but about one magnetic run in fifty ended in another state."}, "notes": ["The moments are spins alone, and a site's is that within a sphere whose radius is about 0.4 of its atom's shortest bond.", "A label such as Se1 counts that element's sites, in the structure's order.", "A partly filled 5f shell has several states in r²SCAN, and a calculation can end in one that is up to 0.1 eV per atom above the lowest, with another gap and another ranking of the magnetic orders.", "The moments on uranium are the spins alone, without the orbital moment, which opposes the spin and is usually as large or larger. The real moments on uranium, and their order, may be quite different, or they may vanish.", "r²SCAN puts the filled 5f levels of uranium too high and the empty ones too low, so the real gap may be much wider than r²SCAN's."], "caution": "Some of these results are doubtful; see the notes after them.", "structure": {"cell": {"a": 16.451, "b": 7.984, "c": 7.987}, "sites": [["Rb", "8d", 0.2066, 0, 0], ["U", "8f", 0, 0.1614, 0.3386], ["Se", "4a", 0, 0, 0], ["Se", "16g", 0.1101, 0.1445, 0.6443]], "relaxed_in": "r²SCAN+rVV10", "starting_structure": "a calculated one from the Alexandria database"}, "values": {"magnetic_order": "ferromagnetic", "kind_of_order_is_decided_in_this_method": false, "net_moment_μB_per_formula_unit": 4.0, "magnetisation_T": 0.18, "site_moments_μB": {"U": 2.01, "Se1": -0.07, "Se2": -0.08}, "list_of_orders": [{"order": "spins opposed in none of the U–U pairs at 3.65 Å, half at 4.24 Å, all at 5.99 Å and half at 8.35 Å", "energy_meV_per_magnetic_atom": -33}, {"order": "spins opposed in all of the U–U pairs at 3.65 Å, half at 4.24 Å, none at 5.99 Å and half at 8.35 Å", "energy_meV_per_magnetic_atom": -32}, {"order": "spins opposed in none of the U–U pairs at 3.65 Å, all at 4.24 Å, none at 5.99 Å and all at 8.35 Å", "energy_meV_per_magnetic_atom": -27}, {"order": "spins opposed in none of the U–U pairs at 3.65 Å, all at 4.24 Å, none at 5.99 Å and none at 8.35 Å", "energy_meV_per_magnetic_atom": -27}, {"order": "parallel spins", "energy_meV_per_magnetic_atom": 0}]}, "ground_state": {"method": "r²SCAN+rVV10", "program": "dft", "energy_above_hull_meV_per_atom": 0}, "notes_on_the_results": {"notes": ["By their coarse meshes of k-points, the list's energies can be several meV off.", "The magnetic order is undecided, since the runs disagree on how the lowest states rank. One of them has opposed spins and no net moment, and the values are for another. The pairs that Se bridges at over 140° are U–Se–U at 5.99 Å (180°).", "This is the lowest state found from 12 collinear starts. The list's distances and energies, per U, are from rougher runs with fewer k-points, on the structure relaxed from parallel spins. With the two compared states relaxed and with the full k-points, the best other state (spins opposed in none of the pairs at 3.65 Å, half at 4.24 Å, half at 5.99 Å and half at 8.35 Å) lies 7.3 meV per U higher. The list leaves out further states, from 0.0 up. In the list, the state at 0 is a metal.", "The rougher runs and the final ones disagree by far more than their k-points explain, so they probably reached different fillings of the orbitals. So the differences from parallel spins in the list aren't couplings of the spins, and the order is in doubt.", "Its bands and formation energy have no values with spin–orbit coupling, since the further runs for that didn't find the crystal's gap again, even without the coupling.", "The sizes of their spin moments in μB with the coupling, and in brackets without it, are: U 1.91 (2.05), net 3.79 (4.00) per formula unit."]}}